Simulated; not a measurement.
{"formula": "K2ThSnTe4", "space_group": "P2/m", "property": "effective masses", "method": {"name": "r²SCAN+rVV10 without spin–orbit coupling or phonons, as the bare bands' conductivity masses, averaged over each edge's carriers at 300 K", "program": "The DFT code and BoltzTraP2 26.3.1", "known_error": "We have no test on the bands of thorium, whose masses depend strongly on the functional."}, "notes": ["A carrier's mass is the harmonic mean over directions.", "The distance to the next band is the least at one k-point, among the states within 0.1 eV of the edge.", "In reality an actinide's 5f bands are much changed by spin–orbit coupling and by correlation, which are left out, so the figures for any edge that is made of them are only a rough guide.", "Coordinates of k are in the reciprocal axes of the conventional cell.", "The remaining notes are on the crystal's structure and ground state.", "Without spin–orbit coupling, a narrow gap in r²SCAN+rVV10 of a compound of Sb, Te, Hg or Tl can be too wide as well as too narrow."], "values": {"electron_mass_mₑ": 0.84, "electron_masses_by_direction_mₑ": {"along b": 0.47, "along [101]": 0.71, "at 4° from [10−1]": 13}, "electron_density_of_states_mass_mₑ": 1.3, "effective_density_of_conduction_states_at_300_K_per_cm3": 3.9e+19, "conduction_bottom_at": "Γ", "distance_to_the_next_conduction_band_eV": 0.64, "hole_mass_mₑ": 0.79, "hole_masses_by_direction_mₑ": {"at 7° from a": 0.35, "along b": 1.6, "at 7° from the normal to the ab plane": 3.7}, "hole_density_of_states_mass_mₑ": 1.3, "effective_density_of_valence_states_at_300_K_per_cm3": 3.6e+19, "valence_top_at": "zone-boundary point k = (0.5, 0, 0)", "distance_to_the_next_valence_band_eV": 0.68}, "structure": {"cell": {"a": 8.037, "b": 4.601, "c": 8.405, "beta": 107.85}, "sites": [["K", "1a", 0, 0, 0], ["K", "1e", 0.5, 0.5, 0], ["Th", "1f", 0, 0.5, 0.5], ["Sn", "1g", 0.5, 0, 0.5], ["Te", "2m", 0.2347, 0, 0.7147], ["Te", "2n", 0.2542, 0.5, 0.2864]], "relaxed_in": "r²SCAN+rVV10", "starting_structure": "a calculated one from the Alexandria database"}, "ground_state": {"method": "r²SCAN+rVV10", "program": "dft", "energy_above_hull_meV_per_atom": 12, "magnetic_order": "none"}, "run_times": {"this_property": ["r²SCAN+rVV10 single point with band energies, 6 runs (8 atoms, 32 k-points): from 7 s (bands at 146 k-points) to 20 s (bands at 285 k-points) on 16 vCPUs, summing to 67 s.", "BoltzTraP2, band interpolation and Boltzmann transport (8 atoms, 2 bands, 711 irreducible k-points): 24 s on 4 vCPUs (AMD EPYC).", "Together these used 19 vCPU-minutes."]}}